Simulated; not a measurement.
{"formula": "SrMoON2", "space_group": "P2_1/c", "property": "spin–orbit splittings at the band edges", "method": {"name": "r²SCAN with spin–orbit coupling", "program": "dft", "known_error": "In our tests on 11 semiconductors with no atom heavier than tellurium, r²SCAN's split-off energies were typically 5% under the measured ones (in Carrier and Wei, arXiv:cond-mat/0403409), while its gaps are usually too narrow, and its spin splittings have had only one test against measurement (Sakano et al., arXiv:1205.3005)."}, "notes": ["The bands, and so the gap, were made self-consistent with spin–orbit coupling, with no atom moved.", "The crystal has an inversion, which with time reversal keeps every level twofold, so no band's spins are split."], "values": {"r²SCAN_gap_without_the_coupling_eV": 0.84, "r²SCAN_gap_with_the_coupling_eV": 0.83, "valence_top_at": "Γ", "conduction_bottom_at": "Γ", "valence_spin_splitting_meV": 0, "valence_spin_splitting_coefficient_α_eV_Å": 0, "conduction_spin_splitting_meV": 0, "conduction_spin_splitting_coefficient_α_eV_Å": 0}, "structure": {"cell": {"a": 8.027, "b": 8.225, "c": 11.302, "beta": 135.06}, "sites": [["Sr", "4e", -0.0045, 0.23, 0.5002], ["Sr", "4e", 0.4758, 0.2451, 0.9953], ["Mo", "4e", 0.0373, 0.5263, 0.2803], ["Mo", "4e", 0.4833, 0.0208, 0.2622], ["O", "4e", 0.2467, 0.0255, 0.755], ["O", "4e", 0.2405, 0.0367, 0.5076], ["N", "4e", 0.0369, 0.7418, 0.2734], ["N", "4e", 0.2647, 0.004, 0.2671], ["N", "4e", 0.2413, 0.0123, 0.002], ["N", "4e", 0.4702, 0.7334, 0.2274]], "relaxed_in": "r²SCAN", "starting_structure": "a calculated one from the Open Quantum Materials Database"}, "ground_state": {"method": "r²SCAN", "program": "dft", "energy_above_hull_meV_per_atom": 6, "magnetic_order": "none"}, "notes_on_the_results": {"notes": ["Without the coupling, neither edge is a threefold level that lies clear of the other bands, so no split-off energy is given.", "The remaining notes are on the crystal's structure and ground state.", "At its size, the gap in r²SCAN is typically 20 to 40% too narrow, by our tests, and can be under half the real one."]}, "run_times": {"this_property": ["r²SCAN+SOC single point with band energies (40 atoms, 36 k-points, with a search for the band edges over many further k-points): 87 s on 16 vCPUs (Intel Xeon)."]}}